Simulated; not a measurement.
{"formula": "BaPt4Sn2", "space_group": "I4/mcm", "property": "orbital make-up of the electronic states", "method": {"name": "r²SCAN, with Löwdin's projections of the states", "program": "our DFT code", "known_error": "In our tests on 61 crystals, our DFT code and VASP agreed within 0.05 eV on a centre and 1 point on a share nine times in ten, but another choice of orbitals often changes a share by 10 to 60% of itself, and typically moves a centre by 0.1 eV, or by 0.3 for an early metal's d and 0.7 for a metal's p."}, "notes": ["Our DFT code projects the states on free atoms' orbitals, made orthogonal by Löwdin's method, and our own script averages over energy, so counts and shares are approximate.", "A shell's centre is the mean energy of the middle 80% of its filled states, over all its element's atoms, and its marks are the means around their 10% and 90% points. Its count includes its share of the bonds, so a formally empty shell has one too.", "Energies are from the Fermi level, and states are counted down to −12 eV, or −17 for Ba 5p, Sn 5s and Sn 5p. A shell may have gaps between its marks, so its centre is a mean and needn't be a level. Weight in a distant band can pull a mark far out, and the centre too.", "Densities of states are of both spins, and are converged to about 5%, except beside narrow peaks and in dips. Those at the Fermi level are averaged over about 0.1 eV, so beside a steep edge they take in its tail.", "The rest of the states lies in shells that aren't named, such as most elements' outer s, or in no orbital, as between the atoms. Most metals' empty p shells aren't projected on, so their neighbours' counts and shares take in part of that weight.", "The empty d shell of Ba is projected on for the shares, and not for the counts.", "The d shell of Ba is wide enough to take in part of the neighbours' states, so its weight at the Fermi level can be too high.", "These states are calculated without spin–orbit coupling, which would split Ba 5p, Pt 5d and Sn 5p."], "values": {"filled_shells": {"Ba 5p": {"electrons_per_atom": 6.0, "centre_eV": -13.5, "lower_mark_eV": -13.7, "upper_mark_eV": -12.4}, "Pt 5d": {"electrons_per_atom": 9.2, "centre_eV": -3.09, "lower_mark_eV": -5.1, "upper_mark_eV": -1.1}, "Sn 5s": {"electrons_per_atom": 1.5, "centre_eV": -8.1, "lower_mark_eV": -9.8, "upper_mark_eV": -2.2}, "Sn 5p": {"electrons_per_atom": 2.8, "centre_eV": -3.9, "lower_mark_eV": -6.7, "upper_mark_eV": -0.6}}, "states_at_the_fermi_level_per_eV_per_atom": 0.43, "mean_states_per_eV_per_atom_in_ranges_from_the_fermi_level": {"−1.5 to 0 eV": 0.8, "−0.3 to 0 eV": 0.45, "0 to 0.3 eV": 0.42, "0 to 1.5 eV": 0.4}, "shares_at_the_fermi_level_percent": {"Pt 5d": 41, "Sn 5p": 27, "Ba 5d": 12, "Sn 5s": 5, "the rest": 15}, "states_at_the_fermi_level_per_eV_per_atom_of_its_element": {"Ba 5d": 0.35, "Pt 5d": 0.31, "Sn 5s": 0.082, "Sn 5p": 0.41}}, "structure": {"cell": {"a": 8.403, "c": 8.382}, "sites": [["Ba", "4a", 0, 0, 0.25], ["Pt", "16l", 0.1479, 0.6479, 0.1629], ["Sn", "8h", 0.3518, 0.8518, 0]], "relaxed_in": "r²SCAN", "starting_structure": "a calculated one from the Alexandria database"}, "ground_state": {"method": "r²SCAN", "program": "our DFT code", "energy_above_hull_meV_per_atom": 90, "magnetic_order": "none"}, "notes_on_the_results": {"notes": ["Within 1.5 eV of the Fermi level the density of states, per eV and atom and averaged over about 0.1 eV, is highest (1.25) at −1.05 eV. Within 1.5 eV of the Fermi level it is lowest (0.34) at +1.05 eV."]}, "run_times": {"this_property": ["Our DFT code, r²SCAN single point with density of states, 2 runs (14 atoms, 6×6×6 k-mesh, 11×11×11 k-mesh for the density of states): 50 to 58 s each on 16 vCPUs (Intel Xeon).", "Of these, the runs added for the analysis of the shells (methods run: r²SCAN) used 13 vCPU-minutes.", "Of these, the runs added for the analysis of the Fermi level (methods run: r²SCAN) used 15 vCPU-minutes.", "A calculation may also rest on runs that weren't added for it."]}}